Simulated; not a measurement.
{"material": "amorphous Hf₇₀Cu₃₀", "nominal_atomic_percent": {"Cu": 30.0, "Hf": 70.0}, "how_its_cells_were_made": "The learned potential PET-MAD-S 1.6 cooled 6 melts of about 100 atoms (starting temperature 2300 to 2700 K) at 18 to 21 K/ps, with its pressure corrected to DFT's, to 45% of their starting temperature, and then to 300 K in a few ps. VASP, in r²SCAN at one k-point, without spin, then relaxed each glass's atoms and volume at 0 K. So fast a quench leaves more disorder than a real glass has, and the composition may really crystallise or unmix.", "cell": "Number 2 of 6. One cell's values scatter about the glass's.", "atoms_in_the_cell": {"Cu": 30, "Hf": 70}, "structure": {"method": "A learned potential's quench, relaxed in r²SCAN by VASP.", "cubic_cell_side_angstrom": 12.394, "positions_angstrom": {"Cu": [[7.22, 9.37, 6.42], [4.09, 6.11, 12.14], [11.08, 7.61, 1.1], [10.86, 9.23, 11.67], [10.19, 0.75, 3.72], [8.07, 6.18, 3.15], [10.23, 12.17, 8.06], [8.64, 11.87, 5.76], [11.32, 4.84, 8.9], [4.1, 0.41, 0.34], [7.52, 3.43, 12.2], [7.61, 11.07, 11.4], [3.42, 6.17, 3.62], [11.18, 11.84, 5.62], [4.95, 9.99, 3.51], [8.99, 3.08, 8.54], [5.83, 9.7, 10.42], [4.08, 6.73, 7.77], [1.67, 3.42, 8.67], [1.41, 12.2, 0.3], [11.65, 5.58, 4.64], [2.82, 8.65, 3.86], [11.85, 2.29, 2.55], [12.06, 2.16, 4.93], [7.97, 3.66, 6.16], [5.91, 7.91, 12.24], [9.9, 10.7, 10.13], [4.3, 0.21, 7.06], [10.14, 4.6, 6.73], [11.86, 12.36, 1.62]], "Hf": [[2.45, 11.48, 8.9], [2.16, 1.89, 1.71], [5.59, 6.33, 1.95], [7.34, 8.6, 3.86], [8.78, 5.74, 8.97], [7.1, 1.18, 7.62], [2.78, 11.0, 2.44], [0.39, 9.74, 1.06], [4.94, 10.21, 7.96], [9.86, 3.8, 11.2], [6.0, 11.55, 5.36], [0.41, 9.43, 4.66], [9.05, 0.96, 10.36], [7.71, 1.6, 4.2], [10.02, 1.78, 6.39], [8.64, 8.9, 1.25], [0.86, 4.19, 11.04], [9.81, 9.47, 5.85], [4.75, 8.08, 5.53], [3.39, 4.48, 6.26], [11.57, 7.23, 6.74], [8.21, 8.35, 10.85], [1.18, 4.01, 3.78], [6.83, 0.9, 0.42], [11.74, 2.15, 9.18], [4.23, 3.61, 3.11], [0.78, 9.14, 10.22], [10.91, 6.61, 11.06], [7.05, 3.72, 2.29], [5.04, 0.64, 2.87], [2.86, 10.94, 5.66], [9.72, 11.58, 0.35], [0.33, 4.08, 6.66], [6.16, 5.36, 4.8], [5.48, 2.58, 5.71], [3.31, 8.34, 1.23], [2.34, 8.75, 7.6], [3.19, 10.62, 11.65], [10.51, 10.47, 3.08], [3.87, 7.94, 10.21], [12.2, 11.85, 10.48], [9.71, 3.97, 4.03], [0.63, 0.01, 3.91], [1.77, 6.69, 5.58], [6.65, 7.71, 8.3], [3.75, 4.75, 9.89], [2.4, 1.5, 10.79], [8.59, 6.71, 6.03], [1.3, 6.92, 11.97], [9.84, 8.49, 8.63], [5.43, 0.04, 10.1], [2.88, 1.63, 4.86], [0.96, 0.91, 7.01], [11.84, 1.85, 12.13], [6.44, 2.86, 9.93], [9.41, 2.11, 1.51], [7.72, 11.49, 2.75], [3.89, 2.29, 8.26], [10.3, 7.52, 3.64], [6.41, 5.66, 10.84], [12.17, 10.4, 7.64], [0.82, 7.05, 2.7], [6.06, 4.77, 7.79], [2.37, 4.87, 1.24], [11.51, 4.76, 1.31], [8.59, 5.92, 0.63], [5.73, 10.33, 0.95], [1.21, 6.31, 8.86], [4.66, 3.21, 0.0], [7.88, 10.84, 8.55]]}}, "density": {"method": "The volume that VASP's r²SCAN gave after the learned potential's quench.", "known_error": "Against 31 measured amorphous metals it was 3% high on average, and its root-mean-square error in a change was 9%.", "g_per_cm3": 12.6}, "resistivity": {"method": "Calculated by the Kubo–Greenwood formula, in r²SCAN without spin, by our plane-wave PAW DFT code, at 500 eV on a shifted 3×3×3 mesh. The formula's delta function is broadened to a half-width of 0.1 eV at 1/e of its height. The conductivity is averaged over the axes. The structure is VASP's relaxed one, with no thermal motion, so the temperature enters only by the Fermi function. Spin–orbit coupling, localisation beyond the cell, and a real sample's impurities, voids and surfaces are left out.", "known_error": "It narrowly missed our bar on 93 measured amorphous metals with under 40% of Mn, Fe and Co. It was about 10% low on average, and the root-mean-square error of the logarithm was 26% (32% among films), against 53% for one constant. By a split made afterwards, the 71 that are based on transition metals give 21% against 28%, with 83% of clearly different pairs in the right order, where our bar is 85%. All ten that measure over 300 µΩ cm came out at 0.4 to 0.7 of that. Only one of the 93 held nitrogen, and none was a boride or phosphide of an early transition metal.", "cautions": ["Some of these results are doubtful; see the notes after them."], "at_300_k_microohm_cm": 195.0, "at_other_broadenings_microohm_cm": {"0.05 eV": 205.0, "0.2 eV": 189.0, "0.4 eV": 180.0}, "notes_on_the_results": {"cautions": ["In this cell, the program found no broadening at which the conductivity is level at 300 K.", "Among the checked alloys that were calculated at 100 to 200 µΩ cm, one constant did as well as this method (22%), so a small difference from another such alloy may not be real."]}}, "density_of_states": {"method": "Our sums over the same levels, in r²SCAN without spin, by our plane-wave PAW DFT code, each broadened by exp(−x²/s²) with s = 0.15 eV, and counting both spins.", "known_error": "It wasn't checked against measurements. A measured Sommerfeld coefficient is larger than the bare one, by the electrons' coupling to vibrations and spins.", "at_the_fermi_level_per_ev_and_atom": 0.84}, "run_times": ["r²SCAN ground state and Kubo–Greenwood sums in our DFT code (100 atoms): 736 s on 16 vCPUs (AMD EPYC)."]}